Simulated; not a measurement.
{"formula": "AcPdPtO6", "space_group": "P-31c", "property": "relaxed structure and formation energy", "method": {"name": "r²SCAN", "program": "our DFT code", "known_error": "On oxides and halides in our tests, it missed measured formation enthalpies by 0.07 eV per atom and volumes by 1% on average."}, "notes": ["A learned potential took the relaxation's first steps, and DFT finished it. No distortion of lower symmetry was looked for, except any that an order of spins or orbitals brings, so the crystal may be unstable against one.", "The values with spin–orbit coupling rest on a further run, with no atom moved and the spins started along c. All the others leave it out. In our tests on six compounds, our DFT code and VASP differed by 0.01 eV per atom on average in the coupling's effect on the formation energy.", "The hull is built from a list of measured and predicted phases of these elements, in the same method. Most of those were relaxed by a learned potential and then loosely by DFT, which in a few left the potential's cell as it was.", "In our tests the cohesive energies of 22 transition metals missed by 0.4 eV per atom on average, and a compound carries its elements' errors in proportion.", "The states at the Fermi level are averaged over about 0.1 eV.", "Through its 6 O, Pd shares edges with 3 Pt, and corners with 6 Ac. Through its 6 O, Pt shares edges with 3 Pd, and corners with 6 Ac. Through its 6 O, Ac shares corners with 6 Pd and 6 Pt.", "The formation energy is relative to fcc Pd (ferromagnetic in r²SCAN, unlike the real metal; the moments lower that metal by about 10 meV per Pd atom), fcc Pt, fcc Ac and O₂ molecules.", "Our list of phases has no other structure of this formula, so none was compared.", "Actinium has no stable isotope, so this crystal is radioactive.", "Without a U, r²SCAN can turn an insulating oxide or halide with moments into a metal.", "r²SCAN can give a metal moments that are too large, or that the real one lacks, and can choose the wrong order."], "caution": "Some of these results are doubtful; see the notes after them.", "structure": {"cell": {"a": 5.237, "c": 10.721}, "sites": [["Pd", "2c", "1/3", "2/3", 0.25], ["Pt", "2d", "2/3", "1/3", 0.25], ["Ac", "2b", 0, 0, 0], ["O", "12i", 0.0014, 0.3705, 0.6479]], "relaxed_in": "r²SCAN", "before_relaxation": {"source": "a calculated one from the Alexandria database", "space_group": "P-31c", "cell": {"a": 5.318, "c": 10.681}, "sites": [["Pd", "2c", "1/3", "2/3", 0.25], ["Pt", "2d", "2/3", "1/3", 0.25], ["Ac", "2b", 0, 0, 0], ["O", "12i", 0.0023, 0.3705, 0.6462]]}}, "values": {"formation_energy_eV_per_atom": -1.427, "energy_above_hull_meV_per_atom": 76, "cohesive_energy_eV_per_atom": 4.8, "band_gap_eV": 0.0, "states_at_fermi_level_per_eV_per_atom": 0.56, "unenhanced_sommerfeld_coefficient_mJ_per_K2_per_mol_of_atoms": 1.32, "density_g_per_cm3": 8.15, "volume_Å3_per_atom": 14.15, "magnetic_order": "ferromagnetic", "kind_of_order_is_decided_in_this_method": false, "net_moment_μB_per_formula_unit": 0.93, "formation_energy_with_spin_orbit_eV_per_atom": -1.449, "band_gap_with_spin_orbit_eV": 0.0, "states_at_fermi_level_with_spin_orbit_per_eV_per_atom": 0.59, "dimensions_of_bonding": 3, "is_polar": false, "nearest_neighbours_Å": {"Pt–O": 1.98, "Pd–O": 1.99, "Ac–O": 2.5}, "neighbours": {"Pd": "6 O at 1.99 Å [PdO₆ octahedron, angles 81 to 95°]", "Pt": "6 O at 1.98 Å [PtO₆ octahedron, angles 81 to 95°]", "Ac": "6 O at 2.50 Å [AcO₆ octahedron, angles 84 to 96°]", "O": "1 Pt at 1.98 Å, 1 Pd at 1.99 Å (Pt–O–Pd 99°) and 1 Ac at 2.50 Å"}, "shortest_distances_of_other_pairs_Å": {"Pd–Pt": 3.02}, "lowest_mixture_of_other_formulas": [{"formula": "Ac4Pt6O19", "space_group": "I23", "share_of_atoms": 0.537, "formation_energy_eV_per_atom": -1.816, "structure_is_from": "Alexandria"}, {"formula": "Ac4Pd6O19", "space_group": "I23", "share_of_atoms": 0.269, "formation_energy_eV_per_atom": -1.685, "structure_is_from": "Alexandria"}, {"formula": "PdO2", "space_group": "Pnnm", "share_of_atoms": 0.167, "formation_energy_eV_per_atom": -0.449, "structure_is_by_analogy": true}, {"formula": "O2", "space_group": "C2/m", "share_of_atoms": 0.028, "formation_energy_eV_per_atom": -0.028, "structure_is_from": "the Materials Project"}], "energy_above_that_mixture_meV_per_atom": 76}, "notes_on_the_results": {"notes": ["The magnetic order is undecided, since the lowest states are too close to rank with confidence.", "Spin–orbit coupling takes its largest spin moment from 0.23 to 0.13 μB."]}, "run_times": {"relaxation_and_ground_state": ["The learned potential PET-MAD, first guess at the structure, which DFT may not use (18 atoms): 10 s on 4 vCPUs (AMD EPYC).", "Our DFT code, r²SCAN single point, 3 runs (18 atoms): from 15 s (147 k-points, light settings) to 77 s (48 k-points, spin-polarised) on 4 vCPUs (Intel Xeon), summing to 1.9 min.", "Our DFT code, r²SCAN single point, 18 runs (spin-polarised): from 14 s (18 atoms, 147 k-points, light settings) to 2.8 min (36 atoms, 300 k-points) on 16 vCPUs (Intel Xeon), summing to 15 min.", "Our DFT code, r²SCAN relaxation (18 atoms, 196 k-points, spin-polarised, 6 steps): 2.2 min on 16 vCPUs (Intel Xeon).", "Our DFT code, r²SCAN single point with band energies, 3 runs (18 atoms, 600 k-points, spin-polarised): from 67 s (bands at 42 k-points) to 2.0 min (bands at 126 k-points) on 16 vCPUs (Intel Xeon), summing to 4.3 min.", "Our DFT code, r²SCAN single point with density of states (18 atoms, 75 k-points, 600-point k-mesh for the density of states, spin-polarised): 43 s on 16 vCPUs (Intel Xeon).", "Our DFT code, r²SCAN+SOC single point with density of states (18 atoms, 75 k-points, 600-point k-mesh for the density of states): 4.0 min on 16 vCPUs (Intel Xeon).", "Together these used 7.0 vCPU-hours."]}}